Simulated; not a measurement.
{"step": "a step that breaks As20–In31, As98–H249, Al114–H248 and Al180–H248 and forms As4–As20, Al118–O183, O167–Al173, Al184–O214 and H248–H249, which the search gave in place of H in the O vacancy + H on a nearby anion → the vacancy + H₂, in a cell of charge +2", "site": "a vacancy of O", "place": "1.0 Å into the amorphous Al₂O₃ from interface 1, the upper As-terminated (001) face of In₀.₅Ga₀.₅As under Al₂O₃", "stack": "Al₂O₃ on As-terminated In₀.₅Ga₀.₅As(001)", "model": "The clean cell has 247 atoms and is 11.8 × 11.7 Å in the plane. It repeats 20 Å of In₀.₅Ga₀.₅As and 12 Å of amorphous Al₂O₃, with no vacuum. The cell is a periodic stack of 20 Å of In₀.₅Ga₀.₅As(001), at its own r²SCAN lattice in the plane, and 12 Å of amorphous Al₂O₃, of about 3.2 g/cm³. The alloy is ordered, with In and Ga in alternate planes that are normal to the interface. The channel's two faces have 13 As–Al and 4 As–H bonds, and 4 As–As between their own atoms. The film has just enough oxygen to close every shell. The learned potentials NEP89 and PET-MAD melted the film and cooled it over about 110 ps, with restraints that kept the faces' chosen bonds, the layers and a small dipole, and kept it from crystallising. It was chosen from several such quenches for a clean gap and a weak field in the channel, in r²SCAN. r²SCAN made and undid 12 defects in it, to let it settle, and relaxed its atoms and its period. A real interface has many local structures, and this is only one model. Its faces' As was allowed to bond to the film's metal but not to O, which sets a large dipole. Seven As atoms there are threefold. In HSE06 the film's bands, and probably its defects' levels with them, lie 1.7 eV lower against the channel than on a cation-terminated (001) face, and the barrier for electrons is 1.1 eV in place of 2.8. Measured barriers are nearer the latter.", "method": "Plane-wave PAW DFT in our DFT code, with waves that fade out about a cutoff of 510 eV and end at 561, the one k-point (¼, ¼, ¼) and 0.01 eV of Gaussian smearing. A model of springs sketched routes for this step, with its possible partners and the sides from which they meet. PET-MAD and another learned potential followed those, and proposed 6 routes. The meta-GGA r²SCAN took a single point at each one's top, and relaxed the ends of each, with all atoms free in a fixed lattice. It ran a climbing-image nudged elastic band of five inner images on 2 of them, and the one with about the lowest top is given, with a preference for the named bonds and for low ends. The values in the screened hybrid HSE06 and the double range-separated hybrid HISS are single points on r²SCAN's structures. A charge's periodic images are removed by this study's own solution of Komsa and Pasquarello's model for layered dielectrics. A band edge is the bulk's in the same functional, lined up by the potential in its layer. Every functional's start, top and end were solved with a search for lower electronic states. This is one step at one site of one model, and another mechanism can be lower. The energies have no vibrations, tunnelling or temperature.", "known_errors": "Against 10 measured activation energies of H₂'s reaction with dangling bonds and of the H's loss, with zero-point terms, HSE06 was 0.35 eV off on average (16% of their size). That missed our marks, but beat predicting no change between like cases. The others' mean misses were: HISS 0.36 eV (17%), r²SCAN 0.39 eV (18%). At the Si and Ge of a channel, its barriers counted from H₂ in the gas were on average 0.33 eV too low (21%), and its energies to free an H atom 0.48 eV too high (18%). Some of the measured barriers count from H₂ dissolved in the oxide, which could move that first error by 0.1 eV (6%) either way. Those are all in Si, SiGe, SiC or SiO₂, and no other material's, passivant's or step's energy was checked. In 162 cases drawn at random, a wider search from another seed found a top over 0.1 eV lower in r²SCAN for 11, by up to 1.05 eV (65% of its barrier). In 124 cases, VASP's r²SCAN barrier on the same structures differed by 0.01 eV on average (0.9%).", "notes": ["The path was begun for the named step, so a more direct one between these ends can be much lower.", "In r²SCAN the step between the relaxed ends differs from its name, as H249 starts bonded to As98 and As4–As20 also forms.", "In r²SCAN an atom over 5 Å away moves by over 0.4 Å between the ends, so the energies may include a change in the stack itself.", "The hybrids' values are single points on r²SCAN's path.", "In HSE06, HISS and r²SCAN the top has a hole in the stack's own bands, or on atoms further from the site. Its energy then may depend on this thin cell, so no barrier or reaction energy uses it.", "In HSE06, HISS and r²SCAN the end has spin or a change of bonds elsewhere in the stack. Its energy then depends on this thin cell, so no barrier or reaction energy uses it."], "conventions": "The reaction energy is the end's less the start's. Each is this route's own local minimum, with the reactants or the products side by side, and their lowest form can lie well under it. Atoms keep their numbers in the clean stack, but for added ones and the site's own H, which follow those, and z runs across the layers. Each near atom is given in one periodic image, so a bond may cross the cell's edge. An IAO charge is an atom's charge in our DFT code's intrinsic atomic orbitals. This thin cell's gap is wider than the bulk's, so it can hold a carrier on atoms that it would leave in a thick layer.", "bonds_in_r²SCAN": {"broken": ["As20–In31", "As98–H249", "Al114–H248", "Al180–H248"], "formed": ["As4–As20", "Al118–O183", "O167–Al173", "Al184–O214", "H248–H249"]}, "paths": {"r²SCAN": {"note": "These energies are of the electronic state that the band followed. With the atoms unmoved, the search for lower states lowered the top by 0.10 eV. Only the start, top and end were searched.", "distance_along_it_angstrom": [0.0, 1.02, 2.0, 2.91, 3.97, 4.96, 5.88], "uncorrected_energy_eV": [0.0, 0.27, 1.12, 1.99, 1.78, 1.52, 1.46], "lengths_angstrom": {"As4–As20": [3.42, 3.41, 3.39, 3.31, 3.19, 2.6, 2.56], "As20–In31": [2.6, 2.6, 2.6, 2.66, 2.73, 3.29, 3.45], "As98–H249": [1.51, 1.53, 1.55, 2.1, 2.34, 2.39, 2.39], "Al114–H248": [1.87, 1.88, 2.34, 2.46, 2.27, 2.31, 2.38], "Al118–O183": [2.73, 2.72, 2.7, 2.64, 2.56, 2.27, 2.0], "O128–H249": [3.68, 3.14, 2.8, 2.91, 3.64, 3.85, 3.77], "O167–Al173": [2.5, 2.55, 2.58, 2.6, 2.62, 2.58, 2.14], "Al171–H248": [2.52, 2.53, 2.92, 3.38, 3.75, 3.93, 4.1], "Al180–H248": [1.73, 1.73, 1.68, 2.09, 2.79, 3.1, 3.37], "Al184–O214": [2.76, 2.73, 2.64, 2.59, 2.51, 2.24, 2.17], "H248–H249": [3.64, 2.74, 1.63, 0.81, 0.76, 0.76, 0.76]}}}, "hydrogen's_vibrations_in_r²SCAN": {"moving_atoms_with_all_others_held": ["H248", "H249"], "harmonic_modes_per_cm": {"start": [486, 559, 790, 966, 1403, 2146], "top": ["262i", 509, 723, 770, 930, 3044], "end": [271, 311, 491, 550, 586, 4065]}, "zero_point_energy_to_add_eV": {"barrier": {"H": -0.023, "D": -0.016}, "reverse_barrier": {"H": -0.019, "D": -0.013}, "reaction_energy": {"H": -0.005, "D": -0.003}}}, "electrons_in_HSE06": {"gap of In₀.₅Ga₀.₅As, eV": 0.52, "start": {"iao_charges": {"H248": -0.24, "H249": 0.0, "Al180": 1.27, "Al114": 0.98, "Al171": 1.05, "O128": -0.89}, "localised orbitals over the valence edge of In₀.₅Ga₀.₅As": [{"eV": 1.18, "spin": "both", "filling": 0.0, "largest_shares": {"Al114": 0.08, "H248": 0.07, "As102": 0.06, "Al180": 0.04}}]}, "top": {"iao_charges": {"H248": -0.05, "H249": 0.04, "Al180": 1.12, "Al114": 0.82, "Al171": 0.94, "O128": -0.88}, "hirshfeld_spins": {"As4": 0.31, "As20": 0.18, "Al114": -0.11, "As98": -0.1}}, "end": {"iao_charges": {"H248": -0.03, "H249": 0.04, "Al180": 0.99, "Al114": 0.75, "Al171": 0.95, "O128": -0.88}}}, "ends_in_r²SCAN": {"start": [{"atom": "H248", "bonds_angstrom": {"Al180": 1.733, "Al114": 1.872}, "bond_angles_degrees": [136.0]}, {"atom": "H249", "bonds_angstrom": {"As98": 1.514}}, {"atom": "Al180", "bonds_angstrom": {"H248": 1.733, "O128": 1.762, "O151": 1.777, "O154": 1.784}, "bond_angles_degrees": [96.7, 98.4, 102.6, 112.5, 117.9, 124.9]}, {"atom": "Al114", "bonds_angstrom": {"O132": 1.776, "O191": 1.818, "H248": 1.872, "As102": 2.455}, "bond_angles_degrees": [92.9, 93.8, 98.3, 114.2, 116.4, 132.7]}, {"atom": "Al171", "bonds_angstrom": {"O145": 1.732, "O151": 1.849, "O191": 1.865, "As103": 2.384}, "bond_angles_degrees": [102.1, 104.6, 104.7, 112.3, 113.5, 117.7]}, {"atom": "O128", "bonds_angstrom": {"Al180": 1.762, "Al135": 1.826, "Al200": 1.908}, "bond_angles_degrees": [89.4, 130.6, 139.6]}], "end": [{"atom": "H248", "bonds_angstrom": {"H249": 0.756}}, {"atom": "H249", "bonds_angstrom": {"H248": 0.756}}, {"atom": "Al180", "bonds_angstrom": {"O151": 1.805, "O128": 1.83, "O154": 1.859}, "bond_angles_degrees": [101.4, 105.6, 109.9]}, {"atom": "Al114", "bonds_angstrom": {"O132": 1.81, "O191": 1.86, "As102": 2.619}, "bond_angles_degrees": [99.3, 106.8, 119.3]}, {"atom": "Al171", "bonds_angstrom": {"O145": 1.763, "O151": 1.87, "O191": 1.896, "As103": 2.425}, "bond_angles_degrees": [98.1, 99.4, 101.1, 111.9, 119.4, 120.5]}, {"atom": "O128", "bonds_angstrom": {"Al180": 1.83, "Al135": 1.832, "Al200": 1.898}, "bond_angles_degrees": [88.8, 134.7, 135.4]}]}, "near_atoms_in_r²SCAN_angstrom": {"start": {"H249": [-0.84, -1.35, -0.72], "H248": [0.79, 1.38, 1.05], "As98": [-1.81, -0.36, -1.32], "O148": [-0.02, -1.34, 1.96], "Al180": [-0.57, 1.56, 2.1], "In95": [-0.37, 1.59, -2.46], "O128": [-2.2, 1.0, 1.75], "Al135": [-3.06, -0.2, 0.67], "Al236": [1.43, -2.34, 1.5], "Al114": [2.65, 1.54, 1.21], "As101": [1.23, -2.83, -0.93], "Al179": [-1.59, -2.22, 2.12], "Ga94": [2.64, -1.37, -2.32], "O154": [0.2, 1.0, 3.62], "Al213": [0.1, -0.8, 3.73], "As103": [0.58, 3.69, -1.2], "As102": [3.92, 0.34, -0.52], "O132": [2.67, 0.83, 2.84], "O214": [-3.23, -1.71, 1.64], "Al171": [0.9, 3.89, 1.15], "O151": [-0.47, 3.33, 2.26], "Ga90": [-3.4, -1.86, -2.51], "O191": [2.58, 3.29, 1.69], "O153": [-4.63, 0.54, 0.99], "Al158": [3.3, -0.79, 3.29], "Al200": [-3.9, 1.71, 2.27], "Al157": [1.88, 1.78, 4.18], "Al184": [-3.31, -0.82, 4.25], "O170": [-3.34, 3.37, 2.63], "O215": [-4.03, 0.66, 3.75], "Al119": [-1.83, 4.16, 3.24], "O145": [0.95, 5.61, 1.37], "Al225": [2.37, -5.13, 1.75], "Al173": [4.54, 3.4, 8.52], "O183": [-5.73, 2.58, 8.15], "O167": [2.45, 4.26, 9.58], "Al118": [5.74, 1.55, 10.64], "In31": [-0.33, 1.48, -14.07], "As4": [-3.1, 4.65, 13.13], "As20": [-1.86, 2.96, -15.57]}, "top, those over 0.1 Å from the start": {"H249": [0.0, 0.0, 0.0], "H248": [0.44, 0.53, 0.44], "As98": [-1.59, -0.69, -1.18], "O148": [0.03, -1.43, 1.99], "Al180": [-0.45, 1.57, 2.02], "In95": [-0.62, 1.48, -2.33], "Al114": [2.52, 1.59, 1.21], "Al171": [0.94, 3.78, 1.18], "O191": [2.74, 3.36, 1.65], "Al184": [-3.29, -0.89, 4.17], "As4": [-3.01, 4.75, 13.19], "As20": [-1.93, 3.03, -15.66]}, "end, those over 0.1 Å from the start": {"H249": [0.65, -0.25, -0.33], "H248": [1.38, -0.04, -0.29], "As98": [-1.59, -0.7, -1.04], "Al180": [-0.46, 1.55, 2.05], "In95": [-0.58, 1.49, -2.22], "Al236": [1.43, -2.44, 1.44], "Al114": [2.34, 1.52, 1.23], "As101": [1.3, -2.9, -0.99], "Al179": [-1.54, -2.22, 2.01], "Ga94": [2.7, -1.3, -2.26], "O214": [-3.29, -1.68, 1.91], "Al171": [0.87, 3.75, 1.2], "O151": [-0.55, 3.32, 2.34], "Ga90": [-3.34, -1.72, -2.37], "Al184": [-3.32, -1.01, 3.98], "O170": [-3.41, 3.34, 2.71], "O145": [0.89, 5.5, 1.4], "Al225": [2.3, -5.23, 1.77], "Al173": [4.34, 3.48, 8.57], "O183": [-5.77, 2.45, 8.39], "O167": [2.51, 4.2, 9.42], "Al118": [5.79, 1.62, 10.19], "In31": [-0.13, 1.56, -14.05], "As4": [-2.82, 4.84, 13.42], "As20": [-2.17, 3.41, -16.13]}}, "other_routes_in_r²SCAN": ["Its top lies 0.00 eV over the given one's, and in it As4–As20 also forms."], "run_times": ["r²SCAN relaxation in our DFT code (247 atoms): 162 s on 16 vCPUs (AMD EPYC).", "r²SCAN single point with a search for lower states in our DFT code (247 atoms): 108 s on 32 vCPUs (AMD EPYC).", "sketches of the reaction's routes from a model of springs: 4 s on 2 vCPUs (Intel Xeon).", "searches for saddles and their ends with a learned potential, and not DFT (248 atoms): 68 s on one shared H100.", "r²SCAN single point in our DFT code, 6 runs (248 atoms): 82 to 137 s each on 16 vCPUs (AMD EPYC, AMD EPYC 9755, Intel Xeon).", "r²SCAN relaxation of a reaction's end in our DFT code, 6 runs (248 atoms): 325 to 904 s each on 16 vCPUs (AMD EPYC, AMD EPYC 9755, Intel Xeon, Intel Xeon 6975P-C).", "r²SCAN relaxation of a reaction's end in our DFT code, 6 runs (248 atoms): 15 to 52 s each on one H100.", "search of the reaction's routes with the learned potential PET-MAD (248 atoms): 1,112 s on 16 vCPUs (AMD EPYC).", "r²SCAN elastic band in our DFT code, 2 runs (248 atoms): 123 to 157 s each on one H100.", "r²SCAN single point with a search for lower states in our DFT code, 3 runs (248 atoms): 26 to 41 s each on one H100.", "HSE06 single point with a search for lower states in our DFT code, 4 runs (247 to 248 atoms): 53 to 85 s each on one H100.", "HISS single point with a search for lower states in our DFT code, 4 runs (247 to 248 atoms): 69 to 111 s each on one H100.", "r²SCAN displacements of hydrogen in our DFT code, 3 runs (248 atoms): 586 to 684 s each on 16 vCPUs (AMD EPYC)."]}